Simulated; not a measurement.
{"formula": "Pt3RhTe8", "space_group": "R-3m", "property": "electric field gradients and quadrupole couplings", "method": {"name": "r²SCAN+rVV10", "program": "dft", "known_error": "These runs use's own PAW data, which differ from the ground state's."}, "notes": ["The gradients are for atoms at rest. Vzz is the tensor's principal value of largest size. A site's number counts its element's sites in the structure's order.", "Spin–orbit coupling is left out, which can move the gradients at and beside Pt and Te. In our tests it moved some heavy elements' by next to nothing, and Bi's in Bi₂Se₃ by over half.", "We haven't compared a gradient at Pt with measurement, so the known error doesn't cover it."], "caution": "Some of these results are doubtful; see the notes after them.", "values": {"sites": {"Pt": {"Vzz_1e21_V_per_m2": 8.79, "asymmetry": 0.06, "Vzz_axis": "along c"}, "Rh": {"Vzz_1e21_V_per_m2": 4.19, "asymmetry": 0.0}, "Te1": {"Vzz_1e21_V_per_m2": -4.97, "asymmetry": 0.0}, "Te2": {"Vzz_1e21_V_per_m2": -16.6, "asymmetry": 0.1}}}, "structure": {"cell": {"a": 7.935, "c": 17.825}, "sites": [["Pt", "9d", 0.5, 0, 0.5], ["Rh", "3b", 0, 0, 0.5], ["Te", "6c", 0, 0, 0.2439], ["Te", "18h", 0.1644, 0.8356, 0.5776]], "relaxed_in": "r²SCAN+rVV10", "starting_structure": "a calculated one from the Alexandria database"}, "ground_state": {"method": "r²SCAN+rVV10", "program": "dft", "energy_above_hull_meV_per_atom": 46, "magnetic_order": "none"}, "notes_on_the_results": {"notes": ["Among the atoms of Pt, Vzz lies along 3 different directions.", "By Löwdin's projections in the DFT code, Pt's d orbitals hold 8.88 electrons, and dxy + dx²−y² − (dxz + dyz)/2 − dz² is −0.02, with z along the axis of Vzz. These counts move charge from anions to cations, so they compare only between sites with like neighbours, and to about 0.03 electron. A positive imbalance makes Vzz more positive, but uneven p orbitals, which aren't counted, often outweigh it.", "The gradient at Pt is what is left of large parts that cancel.", "At Rh, Te1 and Te2, a coarser mesh of k-points may change the gradient by up to a quarter, or by 0.04 × 10²¹ V/m² where it is small.", "The remaining notes are on the crystal's structure and ground state.", "The crystal lies 46 meV per atom above another structure of this formula, one built by analogy with a form of Pd₃RhTe₈, in space group C2/m."]}, "run_times": {"this_property": ["r²SCAN+rVV10 single point with electric field gradients (12 atoms, 676 k-points): 78 s on 4 vCPUs (Intel Xeon).", "r²SCAN+rVV10 single point with electric field gradients on a coarser k-mesh as a check (12 atoms, 7×7×7 k-mesh): 72 s on 4 vCPUs (Intel Xeon).", "r²SCAN+rVV10 single point (12 atoms, 7×7×7 k-mesh): 29 s on 16 vCPUs (Intel Xeon).", "Together these used 18 vCPU-minutes."]}}